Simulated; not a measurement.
{"property": "binding of a point defect to a dislocation", "host": "ZnS", "host_structure": "zinc-blende", "dislocation": "perfect screw dislocation", "burgers_vector": "1/2⟨110⟩, 3.81 Å long", "line": "⟨110⟩", "form": "shuffle set, in the middle of a six-membered ring (rings as seen along the line)", "defect": "Cd in place of Zn", "series": ["Substitutes for Zn, and its vacancy, at the perfect screw dislocation (shuffle set) in ZnS, by defect", "Cd in place of Zn at the dislocations of ZnS, by dislocation"], "definition": "The defect's energy in the perfect crystal less that at its best place found at the core, each over the same cell without it, so that a positive value means attraction. The defect is defined by the atoms added and removed, and may take any shape. The main value has the Fermi level at the middle of each method's own gap, and on each side the charge that HSE06 makes stable there, among those found. The cores' own bands keep their filling.", "cell": "A periodic cell of 576 atoms, 15.2 Å long along the line, has two straight dislocations of opposite sign. Each lies 19 Å from the nearest other, and the cell was strained to cancel its mean stress, except along the line. They were begun undissociated, and the cell is too small for widely split partials. One dislocation takes the defect.", "method": "Plane-wave PAW DFT in our DFT code, at 0 K, with no vibrations or spin–orbit coupling. Every run has a cutoff of 330 eV (the middle of its fade, and below the program's default for many elements) and Gaussian smearing of 0.01 eV. r²SCAN relaxed the structures, at its own lattice. The values in HSE06 and a dielectric-dependent r²SCAN hybrid (18.4% exact exchange, which is 1/ε∞ in r²SCAN) are single points on those. Each supercell's energy follows our DFT code's search for lower electronic states, magnetic ones included. The reference is a perfect supercell of 576 atoms with the same length along the line. Forces are under 0.02 eV/Å, at the k-point (¼, ¼, ¼). Charged cells have Kumagai and Oba's correction, with r²SCAN's static permittivity (a mean of 8.5), and the two cells are aligned by the potential at the atoms farthest from the cores. A charge counts only where our own test finds its carriers bound to the defect, and not spread through the cell or along a core. A carrier that only a hybrid's own relaxation would trap is missed.", "search": "At the core the learned potential PET-MAD made 58 relaxations, from unlike sites and from random leaps. At each charge of the main search another learned potential relaxed 37 starts. DFT relaxed 12 structures: the lowest of those and some sites picked for their strain or bonding, and at other charges its own lowest and some with a bond opened. The perfect crystal was searched likewise, with 4 in DFT.", "known_errors": "This kind of calculation missed its small check against measurements. In Si, r²SCAN binds neutral O 44% and neutral B 90% more strongly than measured, and neutral Au 53% more weakly, though measurements average over sites. A weaker check of sites, mostly against images of nitride alloys, passed with 9 of 10: in eight cases in GaN, AlN and diamond (four from one experiment) r²SCAN puts the solute on the observed side of the core, as its size alone would, and in GaN it picks the dislocation that gathers more Al, but not the one that gathers more Mg. Binding energies in other hosts, and the charge levels, are unchecked. In 15 repeats, a cell with 1.8 times the atoms changed r²SCAN's binding by 0.025 eV (3%) on average, and by up to 0.08 eV (20%) for a charged dopant in GaAs. In 5, a longer line changed it by 0.016 eV (1%) on average. In 29 random cases, two searches from different seeds, one twice as wide and neither with exchanges of atoms, gave main values within 0.05 eV in 25. For a vacancy and an interstitial in SiC they differed by 0.6 and 0.7 eV (19 and 66%). In 6 cases the energy at some charge differed by over 0.1 eV, so the other charges and the levels are less sure. On 67 bindings in 14 semiconductors, r²SCAN in VASP differed by 0.024 eV (2%) on average, and at most by 0.18 eV (43%), for Cu in InP. That leaves out five in which VASP ended in another spin state, and those in which it gave no value. In 58 tests of r²SCAN, PBEsol and RPBE on small cells, these settings gave forces within 0.5% of those at 600 eV with the default cores.", "charge": {"at_the_core": 0, "in_the_perfect_crystal": 0}, "binding_energy_eV": {"r²SCAN": 0.41, "HSE06": 0.37, "dielectric-dependent r²SCAN hybrid": 0.4}, "agreement": "All find attraction. They span 0.04 eV, or 10% of their mean size.", "by_charge": {"+2": {"r²SCAN at the core": "leaves holes in a band", "r²SCAN in the perfect crystal": "leaves holes in a band"}, "0": {"r²SCAN at the core": "4 S at 2.54–2.59 Å, 0.0 μB", "r²SCAN in the perfect crystal": "4 S at 2.50 Å, 0.0 μB", "binding_eV": {"r²SCAN": 0.41, "HSE06": 0.37}}, "−2": {"r²SCAN at the core": "leaves electrons in a band", "r²SCAN in the perfect crystal": "leaves electrons in a band"}}, "charge_levels": {"about": "Transitions between the charges that count, in eV above the perfect crystal's valence edge, so with no shallow, hydrogen-like ones. HSE06 has only the charges that r²SCAN makes stable, or nearly so, in or near its gap, at the core or in the crystal. The core's are given only within the window in which the clean core stays neutral, as judged by the clean array's bands and by opening a bond to trap two carriers. Here it's narrowed by a deeper trap, which separate runs found by relaxing a guest's charged form without the guest.", "r²SCAN": {"crystal's_gap": 2.71, "in_the_perfect_crystal": "none found", "window": [0.12, 2.52], "at_the_core": "none found", "binding_eV_with_the_Fermi_level_at_the_window's_ends": [0.41, 0.41]}, "HSE06": {"crystal's_gap": 3.38, "in_the_perfect_crystal": "none found", "window": [0.43, 3.19], "at_the_core": "none found", "binding_eV_with_the_Fermi_level_at_the_window's_ends": [0.37, 0.37]}}, "by_place": {"about": "r²SCAN's binding at each unlike place that it relaxed, with the charge 0 there and in the perfect crystal.", "columns": ["x from the core's middle (Å)", "y", "the clean site's volume (% over the crystal's)", "nearest atoms", "binding (eV)"], "rows": [[1.4, -0.9, 0.8, "4 S at 2.54–2.59 Å", 0.41], [-1.9, -0.7, 0.5, "4 S at 2.51–2.60 Å", 0.27], [-4.1, -4.0, 0.9, "4 S at 2.50–2.52 Å", 0.06], [-3.2, 2.3, -2.5, "4 S at 2.50–2.53 Å", 0.06], [10.3, -7.1, 0.0, "4 S at 2.50 Å", 0.0, "between the dislocations"]]}, "structures_in_r²SCAN": {"about": "Of the main states. Atoms are given in Å from the guest, with z along the line, and at the core y normal to {111}. The crystal's nearest neighbours are 2.33 Å apart. A Löwdin charge depends on its basis, and suits only a comparison of the two places.", "clean_core": {"period_ang": 3.81, "in_7.62_ang_of_line": {"rings_of_3_4_5_or_7_atoms": {}, "atoms_without_their_four_usual_neighbours": {}}, "shortest_and_longest_bonds_ang": {"Zn–S": [2.28, 2.53]}, "least_and_greatest_bond_angle_deg": [91, 132]}, "at_the_core": {"ang_from_the_core's_middle": 1.6, "clean_site's_Voronoi_volume_percent_over_the_crystal's": 0.8, "clean_site's_neighbours": {"S": 4}, "electron's_potential_energy_at_the_clean_site_over_the_far_atoms'_eV": -0.13, "nearest_atoms": "4 S at 2.54–2.59 Å", "ang_off_its_site": 0.04, "host_atoms_that_moved_over_0.3_bonds": 0, "Lowdin_charge_e": 1.3, "moment_added_to_the_cell_muB": 0.0, "atoms": ["Cd 0.00 0.00 0.00", "S 1.27 -0.87 2.03", "S 1.24 -0.91 -2.03", "S -2.23 -0.77 -1.07", "S -0.09 2.34 1.11", "Zn -3.34 0.08 0.74", "Zn -1.26 3.10 -0.70", "S -0.10 2.17 -2.76", "S -2.07 -0.70 2.81", "Zn 3.38 -0.06 -1.68", "Zn 1.23 -3.17 1.67", "Zn 2.11 3.07 0.84", "Zn -2.13 -3.08 -0.77", "Zn 0.01 -0.04 -3.85", "Zn 0.03 -0.01 3.85", "Zn 3.41 -0.05 2.18", "Zn 1.23 -3.21 -2.19", "S 3.22 2.25 -1.13", "S -0.99 -3.86 1.20", "S -3.42 2.36 0.00"]}, "in_the_perfect_crystal": {"nearest_atoms": "4 S at 2.50 Å", "ang_off_its_site": 0.0, "host_atoms_that_moved_over_0.3_bonds": 0, "Lowdin_charge_e": 1.32, "moment_added_to_the_cell_muB": 0.0, "relaxation_volume_from_the_cell's_pressure_ang3": 10.3, "atoms": ["Cd 0.00 0.00 0.00", "S 1.18 -0.84 2.04", "S 1.18 -0.84 -2.04", "S 0.00 2.50 0.00", "S -2.36 -0.84 0.00", "Zn 0.00 0.00 -3.85", "Zn 0.00 0.00 3.85", "Zn -1.11 3.15 -1.93", "Zn -3.34 0.00 -1.93", "Zn -1.11 3.15 1.93", "Zn -3.34 0.00 1.93", "Zn 2.23 3.15 0.00", "Zn -2.23 -3.15 0.00", "Zn 3.35 0.00 -1.93", "Zn 3.35 0.00 1.93", "Zn 1.12 -3.16 -1.93", "Zn 1.12 -3.16 1.93"]}}, "run_times": ["r²SCAN relaxation of the host alone in the dipole's cell, with a search for lower electronic states, in our DFT code (576 atoms): 40 s on one H100.", "a search of a defect's sites and shapes, with the learned potential PET-MAD, 2 runs (576 atoms): 221 to 223 s each on 16 vCPUs (AMD EPYC 9755).", "r²SCAN relaxation of the defect in the dipole's cell, with a search for lower electronic states, in our DFT code, 12 runs (576 atoms): 38 to 54 s each on one H100.", "relaxations with a learned potential, and not DFT, 6 runs (576 atoms): 6 to 8 s each on one shared H100.", "HSE06 single point of the defect in the dipole's cell, with a search for lower electronic states, in our DFT code (576 atoms): 92 s on one H100.", "HSE06 single point of the host alone in the dipole's cell, with a search for lower electronic states, in our DFT code (576 atoms): 89 s on one H100.", "r²SCAN relaxation of carriers that the clean core traps, in the dipole's cell, with a search for lower electronic states, in our DFT code, 2 runs (576 atoms): 45 to 57 s each on one H100.", "dielectric-dependent r²SCAN hybrid single point of the defect in the dipole's cell, with a search for lower electronic states, in our DFT code (576 atoms): 131 s on one H100.", "dielectric-dependent r²SCAN hybrid single point of the host alone in the dipole's cell, with a search for lower electronic states, in our DFT code (576 atoms): 123 s on one H100.", "r²SCAN relaxation of the host alone in the perfect supercell, with a search for lower electronic states, in our DFT code (576 atoms): 36 s on one H100.", "r²SCAN relaxation of the defect in the perfect supercell, with a search for lower electronic states, in our DFT code, 4 runs (576 atoms): 40 to 51 s each on one H100.", "HSE06 single point of the defect in the perfect supercell, with a search for lower electronic states, in our DFT code (576 atoms): 88 s on one H100.", "HSE06 single point of the host alone in the perfect supercell, with a search for lower electronic states, in our DFT code (576 atoms): 92 s on one H100.", "dielectric-dependent r²SCAN hybrid single point of the defect in the perfect supercell, with a search for lower electronic states, in our DFT code (576 atoms): 128 s on one H100.", "dielectric-dependent r²SCAN hybrid single point of the host alone in the perfect supercell, with a search for lower electronic states, in our DFT code (576 atoms): 130 s on one H100."]}